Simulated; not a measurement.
{"formula": "BaSn2Ge2", "space_group": "I4/mmm", "property": "optical response and colour of a metal", "method": {"name": "r²SCAN", "program": "dft", "known_error": "In our tests on 21 metals, its reflectance near 633 nm missed the measured one by 4 percentage points in the median, but by 19 to 28 in copper, TiN and AuAl₂, and in an earlier test by 38 in VN."}, "notes": ["The spectrum is that of independent particles, without local fields or spin–orbit coupling. The free electrons' damping isn't calculated, but taken as 0.1 eV. The transitions between bands are smeared by 0.1 eV, and their lifetimes, which would smooth peaks and dips, are left out.", "A reflectance is a flat surface's at normal incidence, and the colour is that of its mirror reflection in daylight. They and ε are means over polarisations. The film is free-standing and has that mean ε, and the sunlight is AM1.5G. The sphere is far smaller than the wavelength, and a value for a range is a mean over photon energy.", "The lowest plasmon is taken as the first energy at which ε₁ rises through zero with an ε₂ under 2, or under 5 if that zero is sharp. The strongest peak of energy loss can lie far higher. Over 8 eV ε₁ often grazes zero, so the plasmon can be many eV wide, and another zero could have counted. Its energy hasn't been tested against measurement."], "structure": {"cell": {"a": 5.045, "c": 11.244}, "sites": [["Ba", "2a", 0, 0, 0], ["Sn", "4d", 0, 0.5, 0.25], ["Ge", "4e", 0, 0, 0.3757]], "relaxed_in": "r²SCAN", "starting_structure": "a calculated one from the Alexandria database"}, "values": {"unscreened_plasma_energy_of_free_electrons_eV": 4.89, "least_unscreened_plasma_energy_over_polarisations_eV": 3.35, "polarisation_of_plasmon_and_onset": "across c", "lowest_plasmon_eV": 11.67, "interband_onset_eV": null, "reflectance_percent": {"450 nm": 62, "550 nm": 63, "633 nm": 63, "650 nm": 63}, "permittivity_at_633_nm": {"ε1": -2.9, "ε2": 25}, "interband_ε2": {"0.5 eV": 35, "0.75 eV": 38, "1 eV": 69, "1.25 eV": 38, "1.5 eV": 21, "2 eV": 25, "3 eV": 15, "5 eV": 5.7}, "plasmonic_quality_−ε1/ε2_at_633_nm": 0.11, "colour_CIELAB": {"L*": 83, "a*": 1, "b*": 1, "C*": 1}, "sunlight_absorbed_by_an_opaque_piece_percent": 35, "daylight_through_a_10_nm_film_percent": 19, "width_of_hyperbolic_range_eV": 0.0, "absorption_of_a_small_sphere_in_water_um2_per_um3": {"400 to 700 nm": 13, "700 to 1350 nm": 3.6}, "mean_interband_ε2_from_800_to_2500_nm": 42}, "ground_state": {"method": "r²SCAN", "program": "dft", "energy_above_hull_meV_per_atom": 161, "magnetic_order": "none"}, "notes_on_the_results": {"notes": ["The free electrons' plasma energy is 4.89 eV (5.5 across c and 3.4 along c). The plasmon is given for light polarised across c, where the crystal conducts best. That polarisation's ε₁ first rises through zero at 0.74 eV, but with an ε₂ of 51 that is too damped to count as a plasmon. The lowest zero that is sharp, or has little loss, is the plasmon at 11.67 eV.", "Up to 8 eV, the mean ε₂ of the transitions between bands has a local peak of 69 at 1.0 eV. For light polarised across c, the ε₂ of the transitions between bands is already over 1 at 0.3 eV, the lowest energy that is looked at, so no onset is given. A clear window, in which it stays under 1 just above the plasmon, is looked for only where the plasmon lies under 5 eV.", "At 633 nm, by axis, ε is −9.9 + 21i across c and 11 + 33i along c. Depending on the polarisation, it reflects 65% across c and 58% along c, a contrast of 7 points.", "The absorption of a small sphere of it in water has no strong, clear peak between 0.5 and 5 eV, but rises to 71 μm² per μm³ by 5 eV. The sphere's plasmon needs ε₁ near −3.5 and a small ε₂.", "From 0.97 eV to 2.44 eV, ε₁ is negative for one polarisation and positive for another, and that is the widest of several such stretches. But to count as hyperbolic it has to be larger in size than ε₂ in both, and no such range is 0.05 eV wide. Within that stretch it comes nearest at 1.49 eV, where ε is −23 + 26i across c and 13 + 15i along c."]}, "run_times": {"this_property": ["r²SCAN single point with independent-particle optics (5 atoms, 400 k-points, 200-point k-mesh for the optics, 80 bands, k·p interpolation between the k-points): 38 s on 4 vCPUs (AMD EPYC)."]}}